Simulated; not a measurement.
{"formula": "MnPt5Ag2", "space_group": "I4/mmm", "property": "orbital make-up of the electronic states", "method": {"name": "r²SCAN, with Löwdin's projections of the states", "program": "our DFT code", "known_error": "In our tests on 61 crystals, our DFT code and VASP agreed within 0.05 eV on a centre and 1 point on a share nine times in ten, but another choice of orbitals often changes a share by 10 to 60% of itself, and typically moves a centre by 0.1 eV, or by 0.3 for an early metal's d and 0.7 for a metal's p."}, "notes": ["Our DFT code projects the states on free atoms' orbitals, made orthogonal by Löwdin's method, and our own script averages over energy, so counts and shares are approximate.", "A shell's centre is the mean energy of the middle 80% of its filled states, over all its element's atoms, and its marks are the means around their 10% and 90% points. Its count includes its share of the bonds, so a formally empty shell has one too.", "Energies are from the Fermi level, and states are counted down to −12 eV. A shell may have gaps between its marks, so its centre is a mean and needn't be a level. Weight in a distant band can pull a mark far out, and the centre too.", "Densities of states are of both spins, and are converged to about 5%, except beside narrow peaks and in dips. Those at the Fermi level are averaged over about 0.1 eV, so beside a steep edge they take in its tail.", "The rest of the states lies in shells that aren't named, such as most elements' outer s, or in no orbital, as between the atoms. Most metals' empty p shells aren't projected on, so their neighbours' counts and shares take in part of that weight.", "These states are calculated without spin–orbit coupling, which would split Pt 5d.", "The remaining notes are on the crystal's structure and ground state.", "A non-collinear magnetic order, of which none was calculated, may be lower.", "r²SCAN can give a metal moments that are too large, or that the real one lacks, and can choose the wrong order."], "caution": "The crystal's structure or ground state is in some doubt; see the notes after the results.", "values": {"filled_shells": {"Mn 3d": {"electrons_per_atom": 5.5, "centre_eV": -2.89, "lower_mark_eV": -5.2, "upper_mark_eV": -0.9}, "Pt 5d": {"electrons_per_atom": 9.1, "centre_eV": -3.13, "lower_mark_eV": -5.7, "upper_mark_eV": -0.9}, "Ag 4d": {"electrons_per_atom": 9.8, "centre_eV": -4.47, "lower_mark_eV": -6.0, "upper_mark_eV": -2.4}}, "states_at_the_fermi_level_per_eV_per_atom": 0.6, "mean_states_per_eV_per_atom_in_ranges_from_the_fermi_level": {"−1.5 to 0 eV": 1.09, "−0.3 to 0 eV": 0.69, "0 to 0.3 eV": 0.53, "0 to 1.5 eV": 0.39}, "shares_at_the_fermi_level_percent": {"Pt 5d": 75, "Mn 3d": 4, "Ag 4d": 4, "the rest": 17}, "states_at_the_fermi_level_per_eV_per_atom_of_its_element": {"Mn 3d": 0.21, "Pt 5d": 0.71, "Ag 4d": 0.092}}, "structure": {"cell": {"a": 3.946, "c": 16.026}, "sites": [["Mn", "2a", 0, 0, 0], ["Pt", "2b", 0, 0, 0.5], ["Pt", "8g", 0, 0.5, 0.1187], ["Ag", "4e", 0, 0, 0.2507]], "relaxed_in": "r²SCAN", "starting_structure": "a calculated one from the Alexandria database"}, "ground_state": {"method": "r²SCAN", "program": "our DFT code", "energy_above_hull_meV_per_atom": 52, "magnetic_order": "ferromagnetic", "kind_of_order_is_decided_in_this_method": false}, "notes_on_the_results": {"notes": ["Within 1.5 eV of the Fermi level the density of states, per eV and atom and averaged over about 0.1 eV, is highest (1.75) at the lower end of that range. Within 1.5 eV of the Fermi level it is lowest (0.23) at the upper end of that range.", "The remaining notes are on the crystal's structure and ground state.", "The magnetic order is undecided, since the lowest states are too close to rank with confidence."]}, "run_times": {"this_property": ["Our DFT code, r²SCAN single point with density of states (8 atoms, 9×9×9 k-mesh, 17×17×17 k-mesh for the density of states, spin-polarised): 92 s on 16 vCPUs (Intel Xeon)."]}}